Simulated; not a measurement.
{"formula": "Cs4CdNi3F12", "space_group": "R-3m", "property": "magnetic ground state among collinear orders", "method": {"name": "r²SCAN+U (U = 2.4 eV on Ni)", "program": "dft", "known_error": "On oxides and halides with a U in our tests, it told rightly whether a magnet has a net moment or is an antiferromagnet in 158 of 184, missed measured ordered moments by 0.3 μB on average, and gave an order to 10 of 11 that really have none. Its competing phases and elements may have used one too. Put on one zero, their energies agreed within 0.13 meV per atom in nine of ten, but about one magnetic run in fifty ended in another state."}, "notes": ["The moments are spins alone, and a site's is that within a sphere whose radius is about 0.4 of its atom's shortest bond.", "A label such as Ni1 counts that element's sites, in the structure's order.", "In our tests on five chlorides and bromides, the gap in r²SCAN with a U was up to 1.5 eV too narrow. We have tested no fluoride, whose gap may be several eV too narrow."], "caution": "Some of these results are doubtful; see the notes after them.", "structure": {"cell": {"a": 6.208, "c": 30}, "sites": [["Cs", "6c", 0, 0, 0.1298], ["Cs", "6c", 0, 0, 0.2859], ["Cd", "3a", 0, 0, 0], ["Ni", "3b", 0, 0, 0.5], ["Ni", "6c", 0, 0, 0.4102], ["F", "18h", 0.1414, 0.8586, 0.4562], ["F", "18h", 0.1591, 0.8409, 0.6251]], "relaxed_in": "r²SCAN+U (U = 2.4 eV on Ni)", "starting_structure": "a measured one from the Crystallography Open Database"}, "values": {"magnetic_order": "antiferromagnetic", "kind_of_order_is_decided_in_this_method": true, "net_moment_μB_per_formula_unit": 0.0, "site_moments_μB": {"Ni1": [1.73, -1.73], "Ni2": [1.75, -1.75], "F1": [0.07, -0.07]}, "list_of_orders": [{"order": "the ground state's order (spins opposed in none of the Ni1–Ni2 pairs at 2.69 Å and 2/3 of the Ni2–Ni2 pairs at 5.84 Å)", "energy_meV_per_magnetic_atom": -0.9}, {"order": "spins opposed in none of the Ni1–Ni2 pairs at 2.69 Å and all of the Ni2–Ni2 pairs at 5.84 Å", "energy_meV_per_magnetic_atom": -0.7}, {"order": "spins opposed in none of the Ni1–Ni2 pairs at 2.69 Å and 1/3 of the Ni2–Ni2 pairs at 5.84 Å", "energy_meV_per_magnetic_atom": -0.6}, {"order": "parallel spins", "energy_meV_per_magnetic_atom": 0}, {"order": "spins opposed in all of the Ni1–Ni2 pairs at 2.69 Å and 2/3 of the Ni2–Ni2 pairs at 5.84 Å", "energy_meV_per_magnetic_atom": 2.7}]}, "ground_state": {"method": "r²SCAN+U", "program": "dft", "energy_above_hull_meV_per_atom": 0}, "notes_on_the_results": {"notes": ["By their coarse meshes of k-points, the list's energies can be several meV off.", "Spins are parallel out to 5.39 Å, and opposed in 2/3 of the Ni2–Ni2 pairs at 5.84 Å and in 2/3 of the Ni1–Ni1 pairs at 6.21 Å. The spins form alternating (110) layers, 3.1 Å apart.", "This is the lowest state found from 12 collinear starts. The list's distances and energies, per Ni, are from rougher runs with fewer k-points, on the structure relaxed from parallel spins. With the full k-points, and relaxed only where that promised a gain, this state lies 0.9 meV per Ni below parallel spins. Relaxing this order promised next to no gain, so its structure is the one to which the parallel start relaxed. The list leaves out further states, from +0.9 up."]}}